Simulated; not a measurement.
{"formula": "TiRhSn", "space_group": "Cm", "property": "Bader charges", "method": {"name": "r²SCAN, with Bader's analysis of the density", "program": "our DFT code", "known_error": "In our tests on over 100 crystals, our DFT code's and VASP's mean charges of an element differed by 0.01 e in the median, and by about 0.3 e at most, in perchlorates, where our DFT code's match a calculation with all the electrons."}, "notes": ["Sites are numbered by element in the order of the structure's list, and are given only where an element's atoms differ by 0.05 e or more.", "A Bader charge is not an oxidation state: in a salt it's usually smaller, and in an alloy it also counts how the atoms share the space.", "Our own script averages the atoms' charges, and gives any maximum of the density on a bond between two like atoms of a non-metal or metalloid to those atoms.", "The values leave out spin–orbit coupling.", "The remaining notes are on the crystal's structure and ground state.", "In an intermetallic compound, boride, carbide or silicide of a transition metal, the gap in r²SCAN can be too wide as well as too narrow."], "caution": "The crystal's structure or ground state is in some doubt; see the notes after the results.", "structure": {"cell": {"a": 7.623, "b": 4.558, "c": 7.379, "beta": 120.02}, "sites": [["Ti", "2a", 0, 0, 0], ["Ti", "2a", 0.0903, 0, 0.5103], ["Rh", "2a", 0.2863, 0, 0.9127], ["Rh", "2a", 0.3385, 0, 0.3526], ["Sn", "2a", 0.5549, 0, 0.7695], ["Sn", "2a", 0.6439, 0, 0.2819]], "relaxed_in": "r²SCAN", "starting_structure": "a calculated one from the Alexandria database"}, "values": {"mean_charges_e": {"Ti": 1.43, "Rh": -1.44, "Sn": 0.01}, "charges_of_unlike_sites_e": {"Sn1": -0.03, "Sn2": 0.04}, "mean_basin_volumes_Å3": {"Ti": 11.2, "Rh": 22.3, "Sn": 22.0}}, "ground_state": {"method": "r²SCAN", "program": "our DFT code", "energy_above_hull_meV_per_atom": 9, "magnetic_order": "none"}, "notes_on_the_results": {"notes": ["The remaining notes are on the crystal's structure and ground state.", "Learned potentials relaxed some other structures of this formula and put them higher, and DFT didn't calculate them, so one may still be lower."]}, "run_times": {"this_property": ["Our DFT code, r²SCAN single point with Bader charges (6 atoms, 375 k-points): 32 s on 4 vCPUs (AMD EPYC)."]}}